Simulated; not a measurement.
{"formula": "BiAlO3", "space_group": "R3m", "property": "Seebeck coefficient against doping and temperature", "of": {"carriers": "electrons"}, "method": {"name": "Boltzmann equation at a constant relaxation time, on r²SCAN's bands with spin–orbit coupling", "program": "The DFT code and BoltzTraP2 26.3.1", "known_error": "In our only tests with gaps over 1 eV in r²SCAN, on three oxides and TiCoSb, whose gaps reach 2.2 eV, it fell short of all 14 measured coefficients, typically by a third."}, "notes": ["BoltzTraP2 interpolated the bands from 583 k-points that symmetry leaves distinct, and misses further points near the edges by about 1 meV.", "Each mass is that of one parabolic band with as many electrons and the same conductivity or Seebeck coefficient.", "The values without an axis are for grains of all orientations side by side.", "While one sign of carrier conducts, the coefficient depends on how the relaxation time changes with energy, and not on its length. The second set of values has scattering in proportion to the density of states, which in doped crystals missed measurements by more, nearly always falling short, and sometimes had the wrong sign.", "The highest power factor is sought among the dopings of 10¹⁷ to 10²¹ per cm³ that give the coefficient the carriers' own sign, and leave the Fermi level within 0.5 eV of the gap.", "Doping only moves the Fermi level in the static crystal's bands, which is crude at 10²¹ per cm³. Phonon drag and polarons are left out, and whether the crystal can be so doped or so heated isn't calculated.", "The remaining notes are on the crystal's structure and ground state.", "A measured crystal that otherwise matches it is reported with a distortion to a lower symmetry, which the calculated one lacks.", "The measured crystal that matches it was made under high pressure, and may be only metastable at normal pressure.", "With spin–orbit coupling a gap in r²SCAN is usually too narrow, so it needn't be nearer the real one than the gap without."], "caution": "The crystal's structure or ground state is in some doubt; see the notes after the results.", "structure": {"cell": {"a": 5.375, "c": 6.728}, "sites": [["Bi", "3a", 0, 0, 0], ["Al", "3a", 0, 0, 0.4416], ["O", "9b", 0.161, 0.839, 0.2483]], "relaxed_in": "r²SCAN", "starting_structure": "a calculated one from the Open Quantum Materials Database"}, "values": {"net_doping_per_cm3": [1e+18, 1e+19, 1e+20, 1e+21], "seebeck_coefficient_microvolt_per_K": {"300 K": [-478, -281, -107, -27], "600 K": [-563, -366, -178, -53], "900 K": [-616, -418, -226, -79]}, "seebeck_coefficient_with_scattering_by_density_of_states_microvolt_per_K": {"300 K": [-440, -244, -74, -8], "600 K": [-516, -318, -133, -17], "900 K": [-563, -365, -174, -29]}, "seebeck_coefficient_by_axis_microvolt_per_K": {"a": {"300 K": [-476, -279, -107, -27], "600 K": [-562, -364, -178, -54], "900 K": [-616, -418, -226, -81]}, "c": {"300 K": [-483, -286, -109, -25], "600 K": [-566, -368, -179, -50], "900 K": [-616, -418, -226, -74]}}, "conductivity_over_relaxation_time_1e18_per_ohm_m_s": {"300 K": [0.063, 0.64, 6.5, 53], "600 K": [0.063, 0.63, 6.3, 52], "900 K": [0.061, 0.61, 6.0, 50]}, "conductivity_over_relaxation_time_by_axis_1e18_per_ohm_m_s": {"a": {"300 K": [0.069, 0.7, 7.0, 57], "600 K": [0.069, 0.69, 6.8, 56], "900 K": [0.066, 0.66, 6.5, 54]}, "c": {"300 K": [0.05, 0.51, 5.4, 44], "600 K": [0.052, 0.52, 5.2, 43], "900 K": [0.051, 0.51, 5.0, 41]}}, "fermi_level_above_the_conduction_band_bottom_eV": {"300 K": [-0.08, -0.02, 0.08, 0.38], "600 K": [-0.21, -0.09, 0.05, 0.37], "900 K": [-0.37, -0.19, 0.01, 0.35]}, "conductivity_mass_in_electron_masses": {"300 K": [0.45, 0.44, 0.44, 0.53], "600 K": [0.45, 0.45, 0.45, 0.55], "900 K": [0.46, 0.46, 0.47, 0.57]}, "seebeck_mass_in_electron_masses": {"300 K": [0.89, 0.87, 0.85, 0.89], "600 K": [0.86, 0.86, 0.85, 0.9], "900 K": [0.86, 0.86, 0.86, 0.92]}, "highest_power_factor_over_relaxation_time_1e10_W_per_m_K2_s": {"300 K": 7.6, "600 K": 21, "900 K": 37}, "doping_at_that_power_factor_per_cm3": {"300 K": 7e+19, "600 K": 2e+20, "900 K": 3e+20}, "seebeck_coefficient_at_that_power_factor_microvolt_per_K": {"300 K": -131, "600 K": -138, "900 K": -140}, "gap_of_these_bands_eV": 2.86}, "ground_state": {"method": "r²SCAN", "program": "dft", "energy_above_hull_meV_per_atom": 57, "magnetic_order": "none"}, "notes_on_the_results": {"notes": ["The bands have a gap of 2.86 eV, against a gap of 3.21 eV without spin–orbit coupling.", "Within 0.3 eV of their bottom, the conduction bands have minima at the zone-boundary point k = (0.5, 0, 0.5) (2 valleys) and at the zone-boundary point k = (0.5, 0, 0.5) (one valley). Here k is in the reciprocal axes of the conventional cell. Valleys with a barrier of under 15 meV between them count as one.", "The remaining notes are on the crystal's structure and ground state.", "The crystal's relaxation began in space group Cm with 5 atoms in the primitive cell, and ended within 0.03 Å of the higher symmetry of space group R3m.", "Another structure of this formula, one built by analogy with a form of BiGaO₃, in space group Pcca, lies 10 meV per atom below the crystal.", "Without spin–orbit coupling, a wide gap in r²SCAN of an oxide of Bi is typically within about 10% of the measured edge of absorption."]}, "run_times": {"this_property": ["r²SCAN+SOC single point with band energies, 3 runs (5 atoms, 144 k-points): from 8 s (bands at 162 k-points) to 12 s (bands at 265 k-points) on 16 vCPUs (AMD EPYC), summing to 30 s.", "BoltzTraP2, band interpolation and Boltzmann transport (5 atoms, 8 bands, 583 irreducible k-points): 15 s on 4 vCPUs (AMD EPYC).", "BoltzTraP2, band interpolation and search for valleys (5 atoms, 8 bands, 583 irreducible k-points): 11 s on 4 vCPUs (AMD EPYC).", "Together these used 9.7 vCPU-minutes."]}}